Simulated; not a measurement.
{"formula": "La2SnS5", "space_group": "Pbam", "property": "quasiparticle band gap", "method": {"name": "G₀W₀ from HSE06, without phonons or spin–orbit coupling, but for the values that name the coupling", "program": "dft", "known_error": "In our tests on six crystals whose gaps in r²SCAN are too narrow to start from, G₀W₀ from HSE06 without spin–orbit coupling was 0.1 to 0.5 eV wider than the measured gap."}, "notes": ["For the gap with spin–orbit coupling, each band edge is moved as the coupling moves it in r²SCAN.", "The DFT code gives the quasiparticle levels, and our own scripts extrapolate them in plane waves and k-points and interpolate them onto a denser mesh of k-points.", "Coordinates of k are in the reciprocal axes of the conventional cell."], "structure": {"cell": {"a": 7.978, "b": 11.352, "c": 4.024}, "sites": [["La", "4g", 0.0742, 0.3312, 0], ["Sn", "2b", 0, 0, 0.5], ["S", "2d", 0, 0.5, 0.5], ["S", "4g", 0.1867, 0.0697, 0], ["S", "4h", 0.1431, 0.7987, 0.5]], "relaxed_in": "r²SCAN", "starting_structure": "a calculated one from the Materials Project"}, "values": {"band_gap_eV": 0.87, "gap_type": "indirect", "valence_top_at": "near k = (0, 0, 0.14)", "conduction_bottom_at": "Γ", "least_direct_gap_eV": 1.02, "least_direct_gap_at": "Γ", "numerical_error_eV": 0.06, "quasiparticle_weight_at_valence_top": 0.76, "quasiparticle_weight_at_conduction_bottom": 0.8, "gap_between_the_same_states_in_HSE06_eV": 0.59, "gap_between_the_same_states_with_bare_exchange_eV": 5.7, "band_gap_with_spin_orbit_eV": 0.88, "least_direct_gap_with_spin_orbit_eV": 1.02}, "ground_state": {"method": "r²SCAN", "program": "dft", "energy_above_hull_meV_per_atom": 0, "band_gap_eV": 0.2, "band_gap_with_spin_orbit_eV": 0.21, "magnetic_order": "none"}, "notes_on_the_results": {"notes": ["At their nearest, the two edges' k-points lie 0.22 Å⁻¹ apart.", "On 48 k-points, with the screening and the empty bands cut off at 100 eV, G₀W₀'s gap is an unconverged 0.78 eV. Extrapolating the mesh, from 20 and 48 points, changes that by +0.01 eV. Extrapolating the basis, by runs with harder PAW files and cutoffs of up to 260 eV on a coarser mesh, and by a remainder that is fitted to higher cutoffs in small cells, changes it by +0.08 eV. An edge lies between the mesh's points, where the correction is interpolated. The numerical error is about ±0.06 eV, mostly from the basis.", "Spin–orbit coupling changes r²SCAN's gap by under 0.02 eV.", "With the coupling, r²SCAN's least direct gap is 0.31 eV. Its bands are taken not to be inverted, since the states on the gap's two sides don't exchange their weights on the elements."]}, "run_times": {"this_property": ["G₀W₀@HSE06 quasiparticle energies with their ground state, 4 runs (16 atoms): from 34 s (2 k-points, 965 bands, 105 eV screening cutoff) to 1.9 min (2 k-points, 3,544 bands, 260 eV screening cutoff) on 16 vCPUs (AMD EPYC), summing to 5.0 min.", "G₀W₀@HSE06 quasiparticle energies with their ground state (16 atoms, 48 k-points, 894 bands, 100 eV screening cutoff): 3.7 min on 60 vCPUs (Intel Xeon).", "G₀W₀@HSE06 quasiparticle energies with their ground state (16 atoms, 2 k-points, 894 bands, 100 eV screening cutoff): 40 s on 4 vCPUs (AMD EPYC).", "r²SCAN single point with band energies, 3 runs (16 atoms): from 12 s (60 k-points, bands at 2 k-points) to 18 s (60 k-points, bands at 16 k-points) on 4 vCPUs (AMD EPYC), summing to 43 s.", "r²SCAN+SOC single point with band energies, 2 runs (16 atoms, 48 k-points): 17 s (bands at 9 k-points) and 24 s (with a search for the band edges over many further k-points) on 16 vCPUs (AMD EPYC).", "Together these used 5.3 vCPU-hours."]}}